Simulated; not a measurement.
{"formula": "CsHg5Cl11", "space_group": "C2/m", "property": "effective masses", "method": {"name": "r²SCAN+rVV10 without spin–orbit coupling or phonons, as the bare bands' conductivity masses, averaged over each edge's carriers at 300 K", "program": "The DFT code and BoltzTraP2 26.3.1", "known_error": "We have no test on bands as narrow as its holes', whose masses depend strongly on the functional, and whose real carriers often hop as small polarons, while in our tests the electrons' masses of 12 semiconductors were 8% off HSE06's."}, "notes": ["A carrier's mass is the harmonic mean over directions.", "The distance to the next band is the least at one k-point, among the states within 0.1 eV of the edge.", "Spin–orbit coupling on its heavy atoms can change the masses markedly.", "Coordinates of k are in the reciprocal axes of the conventional cell.", "The remaining notes are on the crystal's structure and ground state.", "The gap of a halide in r²SCAN+rVV10 is typically 25 to 35% too narrow, by our tests."], "values": {"electron_mass_mₑ": 0.51, "electron_masses_by_direction_mₑ": {"at 3° from the normal to the ab plane": 0.32, "along b": 0.68, "at 3° from a": 0.76}, "electron_mass_within_layers_mₑ": 0.45, "electron_density_of_states_mass_mₑ": 0.54, "effective_density_of_conduction_states_at_300_K_per_cm3": 9.9e+18, "conduction_bottom_at": "Γ", "distance_to_the_next_conduction_band_eV": 0.96, "hole_mass_mₑ": 4.0, "hole_masses_by_direction_mₑ": {"along b": 2.3, "at 4° from a": 4.4, "at 4° from the normal to the ab plane": 13}, "hole_mass_within_layers_mₑ": 6.5, "hole_density_of_states_mass_mₑ": 6.4, "effective_density_of_valence_states_at_300_K_per_cm3": 4e+20, "valence_top_at": "zone-boundary point k = (0, 1, 0)", "distance_to_the_next_valence_band_eV": 0.01}, "structure": {"cell": {"a": 11.666, "b": 13.979, "c": 6.624, "beta": 119.34}, "sites": [["Cs", "2a", 0, 0, 0], ["Hg", "2b", 0, 0.5, 0], ["Hg", "8j", 0.186, 0.1706, 0.6863], ["Cl", "2c", 0, 0, 0.5], ["Cl", "4i", 0.3476, 0, 0.6072], ["Cl", "8j", 0.0768, 0.2247, 0.3022], ["Cl", "8j", 0.204, 0.3757, 0.9256]], "relaxed_in": "r²SCAN+rVV10", "starting_structure": "a measured one from the Crystallography Open Database"}, "ground_state": {"method": "r²SCAN+rVV10", "program": "dft", "energy_above_hull_meV_per_atom": 0, "magnetic_order": "none"}, "run_times": {"this_property": ["r²SCAN+rVV10 single point with band energies, 6 runs (17 atoms, 24 k-points): from 13 s (bands at 39 k-points) to 53 s (bands at 262 k-points) on 16 vCPUs (AMD EPYC), summing to 3.0 min.", "BoltzTraP2, band interpolation and Boltzmann transport (17 atoms, 7 bands, 628 irreducible k-points): 21 s on 4 vCPUs (Intel Xeon).", "Together these used 50 vCPU-minutes."]}}